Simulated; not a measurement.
{"formula": "Ca2Mg5Au3", "space_group": "Cmc2_1", "property": "electric field gradients and quadrupole couplings", "method": {"name": "r²SCAN", "program": "dft", "known_error": "These runs use's own PAW data, which differ from the ground state's."}, "notes": ["The gradients are for atoms at rest. Vzz is the tensor's principal value of largest size. A coupling is the size of eQVzz/h, for the isotope's tabulated quadrupole moment Q (Stone, IAEA, INDC(NDS)-0833, 2021). A site's number counts its element's sites in the structure's order.", "Spin–orbit coupling is left out, which can move the gradients at and beside Au. In our tests it moved some heavy elements' by next to nothing, and Bi's in Bi₂Se₃ by over half."], "caution": "Some of these results are doubtful; see the notes after them.", "values": {"sites": {"Ca1": {"Vzz_1e21_V_per_m2": 1.08, "asymmetry": 0.84, "isotope": "43Ca", "quadrupole_coupling_size_MHz": 1.06, "highest_NQR_line_MHz": 0.21}, "Ca2": {"Vzz_1e21_V_per_m2": 2.94, "asymmetry": 0.54, "isotope": "43Ca", "quadrupole_coupling_size_MHz": 2.9, "highest_NQR_line_MHz": 0.603}, "Mg1": {"Vzz_1e21_V_per_m2": 0.87, "asymmetry": 0.54, "isotope": "25Mg", "quadrupole_coupling_size_MHz": 4.21, "highest_NQR_line_MHz": 1.2}, "Mg2": {"Vzz_1e21_V_per_m2": -0.73, "asymmetry": 0.01, "isotope": "25Mg", "quadrupole_coupling_size_MHz": 3.5, "highest_NQR_line_MHz": 1.05}, "Mg3": {"Vzz_1e21_V_per_m2": 0.96, "asymmetry": 0.82, "isotope": "25Mg", "quadrupole_coupling_size_MHz": 4.64, "highest_NQR_line_MHz": 1.26}, "Mg4": {"Vzz_1e21_V_per_m2": -0.96, "asymmetry": 0.94, "isotope": "25Mg", "quadrupole_coupling_size_MHz": 4.64, "highest_NQR_line_MHz": 1.24}, "Mg5": {"Vzz_1e21_V_per_m2": -0.49, "asymmetry": 0.72, "isotope": "25Mg", "quadrupole_coupling_size_MHz": 2.35, "highest_NQR_line_MHz": 0.653}, "Au1": {"Vzz_1e21_V_per_m2": 14.5, "asymmetry": 0.74, "Vzz_axis": "towards a neighbouring Ca", "isotope": "197Au", "quadrupole_coupling_size_MHz": 192, "highest_NQR_line_MHz": 105}, "Au2": {"Vzz_1e21_V_per_m2": 3.22, "asymmetry": 0.43, "Vzz_axis": "along c", "isotope": "197Au", "quadrupole_coupling_size_MHz": 42.6, "highest_NQR_line_MHz": 21.9}, "Au3": {"Vzz_1e21_V_per_m2": -6.72, "asymmetry": 0.46, "Vzz_axis": "at 60° to its shortest bond (to Mg)", "isotope": "197Au", "quadrupole_coupling_size_MHz": 88.9, "highest_NQR_line_MHz": 46.0}}}, "structure": {"cell": {"a": 4.429, "b": 27.092, "c": 7.494}, "sites": [["Ca", "4a", 0, 0.0261, 0], ["Ca", "4a", 0, 0.3238, 0.0821], ["Mg", "4a", 0, 0.096, 0.3839], ["Mg", "4a", 0, 0.2081, 0.8864], ["Mg", "4a", 0, 0.2098, 0.2776], ["Mg", "4a", 0, 0.3692, 0.5508], ["Mg", "4a", 0, 0.4445, 0.1693], ["Au", "4a", 0, 0.1132, 0.7577], ["Au", "4a", 0, 0.2645, 0.5821], ["Au", "4a", 0, 0.4571, 0.7909]], "relaxed_in": "r²SCAN", "starting_structure": "a calculated one from the Alexandria database"}, "ground_state": {"method": "r²SCAN", "program": "dft", "energy_above_hull_meV_per_atom": 34, "magnetic_order": "none"}, "notes_on_the_results": {"notes": ["At Au2, a coarser mesh of k-points changes the gradient by 20%.", "By Löwdin's projections in the DFT code, Au1's d orbitals hold 9.78 electrons, and dxy + dx²−y² − (dxz + dyz)/2 − dz² is +0.02, with z along the axis of Vzz; Au2's d orbitals hold 9.81 electrons, and dxy + dx²−y² − (dxz + dyz)/2 − dz² is −0.01, with z along the axis of Vzz; Au3's d orbitals hold 9.78 electrons, and dxy + dx²−y² − (dxz + dyz)/2 − dz² is −0.01, with z along the axis of Vzz. These counts move charge from anions to cations, so they compare only between sites with like neighbours, and to about 0.03 electron. A positive imbalance makes Vzz more positive, but uneven p orbitals, which aren't counted, often outweigh it.", "The gradient at Au1, Au2 and Au3 is less sure than the known error says. Those of linear gold(I) were 11 to 38% too small, and those of square-planar gold(III) up to 1.9 mm/s off, most of all where the measured one is near zero.", "At Ca1, Ca2, Mg1, Mg2, Mg3, Mg4 and Mg5, a coarser mesh of k-points may change the gradient by up to a quarter, or by 0.04 × 10²¹ V/m² where it is small.", "Where the asymmetry is near 1, Vzz's sign and axis say little."]}, "run_times": {"this_property": ["r²SCAN single point with electric field gradients (20 atoms, 450 k-points): 5.8 min on 4 vCPUs (Intel Xeon).", "r²SCAN single point with electric field gradients on a coarser k-mesh as a check (20 atoms, 288 k-points): 4.6 min on 4 vCPUs (Intel Xeon).", "r²SCAN single point (20 atoms, 288 k-points): 51 s on 16 vCPUs (AMD EPYC).", "Together these used 55 vCPU-minutes."]}}